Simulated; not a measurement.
{"film": "hydrogenated amorphous silicon carbide (SiC:H) with 42% H", "gas": "HCl", "bond": "Si–CH₃", "reaction": "Si–CH₃ + HCl → Si–Cl + CH₄", "method": "Plane-wave PAW DFT in VASP 6.6.1, at Γ, in fixed periodic cells with one molecule and no spin. The learned potential PET-MAD, with D3(BJ), proposed paths from each bond's roomiest sides, chose the bonds that DFT repeats, and chose the optimiser's steps. r²SCAN+rVV10 converged every minimum and saddle on its own forces at 400 eV, and relaxed down both sides of each saddle. Vibrations, and the energies that an outcome or a doubt quotes, are also at those settings. The other energies are single points at those structures, at 600 eV and with harder PAW datasets for most non-metals, in r²SCAN+rVV10, r²SCAN, rev-vdW-DF2 and PBE0-D3(BJ), of which the last three may prefer other structures. The top and the products were also tried as a triplet and with opposed spins, in r²SCAN+rVV10.", "cells": "The film is modelled by 5 periodic cells, with no surface, which were chosen from 12 for a low energy and a wide gap. Each was built from chosen groups, with no dangling bond, by Wooten, Winer and Weaire's bond switching on our own rough springs, at a chosen 1.95 g/cm³, so its chemistry is assumed, and a deposited film has more defects. The learned potential PET-MAD-S 1.6 then relaxed each, with or without a brief anneal, and kept whichever of 70 or more local disturbances lowered it, and r²SCAN+rVV10 relaxed it to zero stress. This record uses 5 of them, with their atoms relaxed again in VASP.", "atoms_in_a_cell": {"Si": 40, "C": 44, "H": 60}, "check_against_measurements": "These reactions missed our check against the literature, which is thin, and covers only H₂O and H₂ at Si–O, Ge–O, Si–Si and Si–N. With zero-point energies, r²SCAN+rVV10's lowest energies of reaction were 0.5 to 1.6 eV under four measured enthalpies, in silica, a sodium silicate and amorphous silicon, with one sign right. That mean error of 1.1 eV, or 530% of their size, misses both our first mark of 35% and the looser 0.3 eV that replaced it. Looking afterwards, we found each measured value between our lowest and typical ones, so these quickly made cells' most strained bonds are probably weaker than those that such measurements see. Only two of three measured orders were right, as H₂ came out harder to free from silicon than from its nitride. Two barriers met their mark of 25% on average, which says little: H₂'s release from silicon was 36% too high, and SiO₂'s typical barrier for H₂O matched a value that a model only extrapolates from the growth of cracks.", "known_errors": "In 14 such reactions of small molecules, all four functionals put the top too low against CCSD(T), by 0.16 to 0.23 eV on average (12 to 18%). So their agreement doesn't bound the error, and a rate may be 10³ to 10⁴ times too high at 25 °C, though tunnelling would raise the true one. Their energies of reaction were 0.03 to 0.05 eV off (4 to 8%). At 26 bonds in films, none of them a sulphide or selenide, our second DFT code agreed in r²SCAN+rVV10 to about 0.01 eV (1 to 2%). So did a 2×2×2 mesh, but for In₂O₃ and silicon's Si–Si, where it was 0.05 to 0.08 eV higher (3 to 13%). The search can miss the molecule's lowest pose near a bond, which leaves a barrier too low. The rest is by the learned potential. In a cell twice as wide, tops moved by 0.05 eV on average (3%) and products by 0.08 eV (13%), mostly down. The choice of random bonds leaves a typical value unsure by about 0.2 eV (11% of a top, and 27% of an energy of reaction), and a lowest value depends on these cells' few most strained bonds. In eight cases of silicon's compounds with no metal, a search with twice the effort moved no lowest or median top or energy of reaction by over 0.07 eV (7% of their mean size).", "definitions": "The molecule H–Y splits across one of the film's bonds M–X, to give M–Y and X–H. Here M is Si, X is C, and Y is the molecule's Cl. Energies over the free gas include the strain of making room in a cell of fixed volume, which a surface would spare, and which can outweigh the bonds' own energies in a dense film or for a large molecule. The molecule reacts alone, inside the film. A second molecule, a surface, a charge or a radical can lower the barrier greatly. Other reactions, as where H goes to an atom that isn't bonded to M, weren't searched, and may be easier or end lower. These products too may lie lower once they have moved further apart. The top is the path's highest saddle, and the barrier counts from the lowest minimum found before it, which is usually the intact molecule near the bond or bound to M. Its way through the film to that minimum isn't included, and may be the slower step. The potential also proposed other forms of the molecule and of the products near the path's two ends, and the ways between those and the path weren't followed. The energy of reaction is that of the products' lowest form found, with the molecule that leaves taken to the gas. Where the film relaxed lower once the gas was taken away, energies count from that. Rates are for one bond, by harmonic transition-state theory, with no tunnelling or back reaction. Only the molecule, M, X and X's own H vibrate, none more softly than 60 cm⁻¹. A prefactor goes with the barrier as given, and so holds the zero-point term. The rate at 1 bar is the rate once there times the chance that a molecule is there, in equilibrium with an ideal gas, and free energies have each gas at 1 bar. The film needn't last at these temperatures.", "search": "The cells have 10 such bonds. The potential searched 10 at random. At the random ones it found a saddle at 10. Those counts aren't DFT's.", "summary_eV": {"the lowest top over the free gas": {"r²SCAN+rVV10": 0.9, "r²SCAN": 1.21, "rev-vdW-DF2": 0.86, "PBE0-D3(BJ)": 0.98}, "the barrier at the bond with the lowest top": {"r²SCAN+rVV10": 1.08, "r²SCAN": 1.11, "rev-vdW-DF2": 0.98, "PBE0-D3(BJ)": 1.17}, "the lowest energy of reaction": {"r²SCAN+rVV10": -1.36, "r²SCAN": -1.37, "rev-vdW-DF2": -1.31, "PBE0-D3(BJ)": -1.32}, "a typical top over the free gas": {"r²SCAN+rVV10": 1.37, "r²SCAN": 1.68, "rev-vdW-DF2": 1.35, "PBE0-D3(BJ)": 1.33, "note": "It's over 3 bonds. A doubt at one of them: The path's stretches weren't all joined by saddles' own descents, so it may have a further hump."}, "a typical barrier": {"r²SCAN+rVV10": 1.22, "r²SCAN": 1.24, "rev-vdW-DF2": 1.16, "PBE0-D3(BJ)": 1.24, "note": "It's over 3 bonds. A doubt at one of them: The path's stretches weren't all joined by saddles' own descents, so it may have a further hump."}, "a typical energy of reaction": {"r²SCAN+rVV10": -1.29, "r²SCAN": -1.3, "rev-vdW-DF2": -1.25, "PBE0-D3(BJ)": -1.25, "note": "It's over 3 bonds."}}, "methods_agree_on": {"the sign of the lowest energy of reaction": true, "the sign of a typical energy of reaction": true, "the order of the bonds' tops": true, "the order of their energies of reaction": true}, "bonds": [{"cell": 1, "atoms_M_and_X": [11, 83], "chosen_for": "a low top", "no_result": "r²SCAN+rVV10 gave no result here. The path has a hump, at which no saddle was found."}, {"cell": 2, "atoms_M_and_X": [3, 84], "chosen_for": "a low top and being typical", "outcome": "The path has one saddle.", "over_the_free_gas_and_the_bare_film_eV": {"before the top": {"r²SCAN+rVV10": 0.26, "r²SCAN": 0.58, "rev-vdW-DF2": 0.34, "PBE0-D3(BJ)": 0.19}, "top": {"r²SCAN+rVV10": 1.15, "r²SCAN": 1.48, "rev-vdW-DF2": 1.14, "PBE0-D3(BJ)": 1.17}, "products": {"r²SCAN+rVV10": -1.29, "r²SCAN": -1.3, "rev-vdW-DF2": -1.25, "PBE0-D3(BJ)": -1.26}}, "barrier_eV": {"r²SCAN+rVV10": 0.89, "r²SCAN": 0.9, "rev-vdW-DF2": 0.8, "PBE0-D3(BJ)": 0.98}, "r²SCAN+rVV10": {"zero-point_energies_to_add_eV": {"before the top": 0.08, "top": 0.03, "products": 0.07}, "top's_imaginary_wavenumber_with_the_rest_of_the_film_held_per_cm": 366, "bare_film": {"M's_neighbours_Å": "C 1.86, C 1.88, C 1.88, C 1.90", "X's_neighbours_Å": "H 1.09, H 1.10, H 1.10, Si 1.88", "angles_at_X_from_M_degrees": [106, 108, 120], "distances_Å": {"M–X": 1.88}, "Bader_charges": {"M": 2.78, "X": -0.73}, "gap_at_Γ_eV": {"r²SCAN+rVV10": 3.07, "PBE0-D3(BJ)": 4.47}}, "before the top": {"distances_Å": {"M–X": 1.89, "M–Y": 3.64, "Y–H": 1.29, "X–H": 2.76}, "Bader_charges": {"M": 2.78, "X": -0.76, "Y": -0.33, "H": 0.31}, "Y's_neighbours_Å": "H 1.29", "gap_at_Γ_eV": {"r²SCAN+rVV10": 3.08, "PBE0-D3(BJ)": 4.46}}, "top": {"distances_Å": {"M–X": 2.16, "M–Y": 3.57, "Y–H": 1.83, "X–H": 1.23}, "Bader_charges": {"M": 2.73, "X": -0.59, "Y": -0.68, "H": 0.27}, "gap_at_Γ_eV": {"r²SCAN+rVV10": 2.92, "PBE0-D3(BJ)": 4.33}}, "products": {"distances_Å": {"M–Y": 2.1}, "Bader_charges": {"M": 2.8, "Y": -0.77}, "Y's_neighbours_Å": "Si 2.10", "gap_at_Γ_eV": {"r²SCAN+rVV10": 3.02, "PBE0-D3(BJ)": 4.43}}, "atoms_about_M_at_the_top_Å": "Si(M) 0.00 0.00 0.00; C 1.02 -0.12 -1.52; C 0.24 1.65 0.78; C -1.79 -0.48 -0.06; H(H) 1.14 -0.63 1.59; C(X) 1.03 -1.66 0.93; H 0.33 -2.14 0.23; H 1.30 1.82 1.00; H -0.27 1.73 1.75; H 1.67 -1.01 -1.55; H 2.04 -1.77 0.52; Si -2.13 -1.28 1.64; H 0.93 -2.24 1.85; H -0.21 -0.57 3.20; H 3.18 0.75 0.31; Cl(Y) 1.85 0.24 3.04; C -1.24 -0.94 3.29; H -0.38 -3.68 2.07; H 0.84 2.84 3.31; H 3.34 2.45 1.89; H 4.23 -0.73 2.50; H 1.86 1.33 5.68; H 2.98 0.13 5.52", "rates": {"25 °C": {"log10_prefactor_per_s": 13.5, "log10_rate_once_there_per_s": -1.5, "log10_rate_at_1_bar_per_s": -14.7, "its_range_over_the_methods": [-20.2, -14.6], "free_energy_of_reaction_eV": -1.21}, "400 °C": {"log10_prefactor_per_s": 13.1, "log10_rate_once_there_per_s": 6.5, "log10_rate_at_1_bar_per_s": -3.7, "its_range_over_the_methods": [-6.1, -3.6], "free_energy_of_reaction_eV": -1.18}, "900 °C": {"log10_prefactor_per_s": 13.0, "log10_rate_once_there_per_s": 9.2, "log10_rate_at_1_bar_per_s": 0.2, "its_range_over_the_methods": [-1.2, 0.2], "free_energy_of_reaction_eV": -1.12}}}, "doubts": ["Some of these results are doubtful; see the notes after them."], "notes_on_the_results": {"doubts": ["The path's stretches weren't all joined by saddles' own descents, so it may have a further hump."]}}, {"cell": 3, "atoms_M_and_X": [9, 83], "chosen_for": "a low top", "outcome": "The path has one saddle. The barrier counts from another minimum of the molecule's, which lies 0.11 eV under the path's start. That minimum was found close by in another search, which may not be among these runs.", "over_the_free_gas_and_the_bare_film_eV": {"before the top": {"r²SCAN+rVV10": -0.18, "r²SCAN": 0.1, "rev-vdW-DF2": -0.12, "PBE0-D3(BJ)": -0.2}, "top": {"r²SCAN+rVV10": 0.9, "r²SCAN": 1.21, "rev-vdW-DF2": 0.86, "PBE0-D3(BJ)": 0.98}, "products": {"r²SCAN+rVV10": -1.23, "r²SCAN": -1.23, "rev-vdW-DF2": -1.17, "PBE0-D3(BJ)": -1.19}}, "barrier_eV": {"r²SCAN+rVV10": 1.08, "r²SCAN": 1.11, "rev-vdW-DF2": 0.98, "PBE0-D3(BJ)": 1.17}, "r²SCAN+rVV10": {"zero-point_energies_to_add_eV": {"before the top": 0.06, "top": 0.08, "products": 0.08}, "top's_imaginary_wavenumber_with_the_rest_of_the_film_held_per_cm": 137, "bare_film": {"M's_neighbours_Å": "H 1.50, C 1.87, C 1.91, C 1.91", "X's_neighbours_Å": "H 1.09, H 1.10, H 1.10, Si 1.87", "angles_at_X_from_M_degrees": [107, 112, 114], "distances_Å": {"M–X": 1.87}, "Bader_charges": {"M": 2.7, "X": -0.74}, "gap_at_Γ_eV": {"r²SCAN+rVV10": 2.92, "PBE0-D3(BJ)": 4.32}}, "before the top": {"distances_Å": {"M–X": 1.87, "M–Y": 3.42, "Y–H": 1.32, "X–H": 2.92}, "Bader_charges": {"M": 2.71, "X": -0.78, "Y": -0.4, "H": 0.34}, "Y's_neighbours_Å": "H 1.32", "gap_at_Γ_eV": {"r²SCAN+rVV10": 2.93, "PBE0-D3(BJ)": 4.33}}, "top": {"distances_Å": {"M–X": 2.55, "M–Y": 3.22, "Y–H": 2.4, "X–H": 1.12}, "Bader_charges": {"M": 2.58, "X": -0.21, "Y": -0.79, "H": 0.03}, "gap_at_Γ_eV": {"r²SCAN+rVV10": 2.11, "PBE0-D3(BJ)": 3.53}}, "products": {"distances_Å": {"M–Y": 2.09}, "Bader_charges": {"M": 2.72, "Y": -0.78}, "Y's_neighbours_Å": "Si 2.09", "gap_at_Γ_eV": {"r²SCAN+rVV10": 2.91, "PBE0-D3(BJ)": 4.3}}, "atoms_about_M_at_the_top_Å": "Si(M) 0.00 0.00 0.00; H 1.41 -0.40 0.13; C -1.12 -1.16 0.87; C -0.64 0.80 -1.56; H(H) 0.87 1.53 1.04; H -1.01 1.79 1.15; H 0.22 0.85 -2.24; H -0.93 1.83 -1.34; C(X) 0.00 2.11 1.42; H 0.49 -2.62 -0.64; Si -0.98 -2.52 -0.50; Cl(Y) 2.46 1.96 -0.71; H 0.18 3.08 0.95; H 0.07 2.15 2.51; H -0.20 0.31 3.63; H -2.29 1.42 2.65; H 4.65 1.41 0.49; H 2.98 3.33 2.00; H -2.05 3.76 2.77; H 3.17 2.93 -2.96; H 2.40 4.59 -0.98", "rates": {"25 °C": {"log10_prefactor_per_s": 12.8, "log10_rate_once_there_per_s": -5.5, "log10_rate_at_1_bar_per_s": -10.6, "its_range_over_the_methods": [-15.7, -9.8], "free_energy_of_reaction_eV": -1.13}, "400 °C": {"log10_prefactor_per_s": 13.4, "log10_rate_once_there_per_s": 5.3, "log10_rate_at_1_bar_per_s": -1.1, "its_range_over_the_methods": [-3.3, -0.7], "free_energy_of_reaction_eV": -1.09}, "900 °C": {"log10_prefactor_per_s": 13.5, "log10_rate_once_there_per_s": 8.9, "log10_rate_at_1_bar_per_s": 2.3, "its_range_over_the_methods": [1.0, 2.5], "free_energy_of_reaction_eV": -1.01}}}}, {"cell": 3, "atoms_M_and_X": [36, 84], "chosen_for": "low products", "outcome": "The path has 2 saddles. The barrier counts from another minimum of the molecule's, which lies 0.06 eV under the path's start.", "over_the_free_gas_and_the_bare_film_eV": {"before the top": {"r²SCAN+rVV10": -0.34, "r²SCAN": -0.06, "rev-vdW-DF2": -0.31, "PBE0-D3(BJ)": -0.35}, "top": {"r²SCAN+rVV10": 1.32, "r²SCAN": 1.6, "rev-vdW-DF2": 1.32, "PBE0-D3(BJ)": 1.34}, "products": {"r²SCAN+rVV10": -1.36, "r²SCAN": -1.37, "rev-vdW-DF2": -1.31, "PBE0-D3(BJ)": -1.32}}, "barrier_eV": {"r²SCAN+rVV10": 1.66, "r²SCAN": 1.66, "rev-vdW-DF2": 1.63, "PBE0-D3(BJ)": 1.69}, "r²SCAN+rVV10": {"zero-point_energies_to_add_eV": {"before the top": 0.04, "top": -0.01, "products": 0.07}, "top's_imaginary_wavenumber_with_the_rest_of_the_film_held_per_cm": 662, "each_step's_start,_saddle_and_end_over_the_path's_start,_at_the_search's_settings,_eV": [[0.0, 1.6, 0.71], [0.71, 1.36, -1.1]], "bare_film": {"M's_neighbours_Å": "C 1.84, C 1.87, C 1.88, C 1.89", "X's_neighbours_Å": "H 1.09, H 1.10, H 1.10, Si 1.89", "angles_at_X_from_M_degrees": [104, 109, 122], "distances_Å": {"M–X": 1.89}, "Bader_charges": {"M": 2.79, "X": -0.72}, "gap_at_Γ_eV": {"r²SCAN+rVV10": 2.92, "PBE0-D3(BJ)": 4.32}}, "before the top": {"distances_Å": {"M–X": 1.89, "M–Y": 5.8, "Y–H": 1.31, "X–H": 5.69}, "Bader_charges": {"M": 2.78, "X": -0.71, "Y": -0.37, "H": 0.33}, "Y's_neighbours_Å": "H 1.31", "gap_at_Γ_eV": {"r²SCAN+rVV10": 2.94, "PBE0-D3(BJ)": 4.34}}, "top": {"distances_Å": {"M–X": 2.09, "M–Y": 4.8, "Y–H": 1.8, "X–H": 1.28}, "Bader_charges": {"M": 2.74, "X": -0.74, "Y": -0.67, "H": 0.32}, "gap_at_Γ_eV": {"r²SCAN+rVV10": 2.93, "PBE0-D3(BJ)": 4.33}}, "products": {"distances_Å": {"M–Y": 2.12}, "Bader_charges": {"M": 2.8, "Y": -0.78}, "Y's_neighbours_Å": "Si 2.12", "gap_at_Γ_eV": {"r²SCAN+rVV10": 2.93, "PBE0-D3(BJ)": 4.33}}, "atoms_about_M_at_the_top_Å": "Si(M) 0.00 0.00 0.00; C 0.98 -0.10 -1.52; C 1.03 0.01 1.51; C -1.02 1.54 0.14; C(X) -1.08 -1.78 -0.16; H -1.47 -1.29 0.75; H -0.34 2.25 -0.39; H -0.13 -2.32 -0.20; H 1.72 -0.91 -1.36; H -1.87 1.49 -0.54; H 0.39 -0.40 -2.39; H -1.62 -1.67 -1.09; Si -0.40 -0.05 2.86; H(H) -1.63 -2.74 0.48; C -2.15 -0.77 2.46; H 0.19 -3.00 1.85; H -2.08 -1.87 2.36; Cl(Y) -2.14 -3.94 1.73; H -4.26 -1.85 1.33; H -3.74 -3.17 -1.41; H -2.24 -5.18 -0.62; H -4.58 -4.42 0.09; H -1.69 -6.45 1.62", "rates": {"25 °C": {"log10_prefactor_per_s": 13.0, "log10_rate_once_there_per_s": -15.0, "log10_rate_at_1_bar_per_s": -16.7, "its_range_over_the_methods": [-21.5, -16.7], "free_energy_of_reaction_eV": -1.28}, "400 °C": {"log10_prefactor_per_s": 12.5, "log10_rate_once_there_per_s": 0.1, "log10_rate_at_1_bar_per_s": -4.4, "its_range_over_the_methods": [-6.5, -4.4], "free_energy_of_reaction_eV": -1.25}, "900 °C": {"log10_prefactor_per_s": 12.3, "log10_rate_once_there_per_s": 5.2, "log10_rate_at_1_bar_per_s": -0.1, "its_range_over_the_methods": [-1.3, -0.1], "free_energy_of_reaction_eV": -1.19}}}}, {"cell": 4, "atoms_M_and_X": [10, 83], "chosen_for": "being typical", "outcome": "The path has one saddle.", "over_the_free_gas_and_the_bare_film_eV": {"before the top": {"r²SCAN+rVV10": 0.7, "r²SCAN": 1.0, "rev-vdW-DF2": 0.77, "PBE0-D3(BJ)": 0.59}, "top": {"r²SCAN+rVV10": 1.42, "r²SCAN": 1.73, "rev-vdW-DF2": 1.43, "PBE0-D3(BJ)": 1.36}, "products": {"r²SCAN+rVV10": -1.28, "r²SCAN": -1.29, "rev-vdW-DF2": -1.23, "PBE0-D3(BJ)": -1.25}}, "barrier_eV": {"r²SCAN+rVV10": 0.72, "r²SCAN": 0.73, "rev-vdW-DF2": 0.66, "PBE0-D3(BJ)": 0.78}, "r²SCAN+rVV10": {"zero-point_energies_to_add_eV": {"before the top": 0.07, "top": 0.04, "products": 0.08}, "top's_imaginary_wavenumber_with_the_rest_of_the_film_held_per_cm": 205, "bare_film": {"M's_neighbours_Å": "C 1.89, C 1.92, C 1.93, C 1.93", "X's_neighbours_Å": "H 1.09, H 1.10, H 1.10, Si 1.89", "angles_at_X_from_M_degrees": [111, 111, 112], "distances_Å": {"M–X": 1.89}, "Bader_charges": {"M": 2.72, "X": -0.7}, "gap_at_Γ_eV": {"r²SCAN+rVV10": 3.24, "PBE0-D3(BJ)": 4.67}}, "before the top": {"distances_Å": {"M–X": 1.88, "M–Y": 3.9, "Y–H": 1.28, "X–H": 2.51}, "Bader_charges": {"M": 2.74, "X": -0.72, "Y": -0.31, "H": 0.31}, "Y's_neighbours_Å": "H 1.28", "gap_at_Γ_eV": {"r²SCAN+rVV10": 3.27, "PBE0-D3(BJ)": 4.68}}, "top": {"distances_Å": {"M–X": 2.17, "M–Y": 3.65, "Y–H": 1.86, "X–H": 1.19}, "Bader_charges": {"M": 2.67, "X": -0.56, "Y": -0.68, "H": 0.26}, "gap_at_Γ_eV": {"r²SCAN+rVV10": 3.18, "PBE0-D3(BJ)": 4.61}}, "products": {"distances_Å": {"M–Y": 2.1}, "Bader_charges": {"M": 2.74, "Y": -0.77}, "Y's_neighbours_Å": "Si 2.10", "gap_at_Γ_eV": {"r²SCAN+rVV10": 3.23, "PBE0-D3(BJ)": 4.67}}, "atoms_about_M_at_the_top_Å": "Si(M) 0.00 0.00 0.00; C -0.33 -0.30 -1.82; C -0.88 1.58 0.54; C 1.80 -0.39 0.42; H(H) -0.31 -1.58 1.30; H -1.99 -0.72 0.28; H 1.35 1.28 -1.11; C(X) -1.37 -1.48 0.78; H 0.16 0.57 -2.28; H 1.79 -1.04 1.31; H -1.94 1.33 0.67; H 2.30 0.53 0.72; H 0.73 -2.55 -0.44; H -1.44 -2.40 0.18; H 0.76 0.03 2.72; C 1.17 2.34 -1.29; Si -0.72 2.66 -1.09; H -1.88 -1.61 1.74; H -2.90 -0.29 -1.05; Cl(Y) 0.76 -2.68 2.35; H 0.11 -4.46 0.60; H 2.99 -3.09 1.90; H 1.33 -1.54 4.77; H -0.28 -4.84 2.46; H 0.94 -3.31 4.46", "rates": {"25 °C": {"log10_prefactor_per_s": 13.1, "log10_rate_once_there_per_s": 0.9, "log10_rate_at_1_bar_per_s": -19.5, "its_range_over_the_methods": [-24.6, -18.5], "free_energy_of_reaction_eV": -1.18}, "400 °C": {"log10_prefactor_per_s": 12.8, "log10_rate_once_there_per_s": 7.4, "log10_rate_at_1_bar_per_s": -5.8, "its_range_over_the_methods": [-8.1, -5.3], "free_energy_of_reaction_eV": -1.13}, "900 °C": {"log10_prefactor_per_s": 12.7, "log10_rate_once_there_per_s": 9.6, "log10_rate_at_1_bar_per_s": -1.0, "its_range_over_the_methods": [-2.3, -0.7], "free_energy_of_reaction_eV": -1.04}}}}, {"cell": 4, "atoms_M_and_X": [27, 84], "chosen_for": "being typical", "outcome": "The path has 2 saddles.", "over_the_free_gas_and_the_bare_film_eV": {"before the top": {"r²SCAN+rVV10": -0.53, "r²SCAN": -0.25, "rev-vdW-DF2": -0.53, "PBE0-D3(BJ)": -0.53}, "top": {"r²SCAN+rVV10": 1.53, "r²SCAN": 1.84, "rev-vdW-DF2": 1.49, "PBE0-D3(BJ)": 1.45}, "products": {"r²SCAN+rVV10": -1.29, "r²SCAN": -1.3, "rev-vdW-DF2": -1.27, "PBE0-D3(BJ)": -1.25}}, "barrier_eV": {"r²SCAN+rVV10": 2.05, "r²SCAN": 2.09, "rev-vdW-DF2": 2.02, "PBE0-D3(BJ)": 1.98}, "r²SCAN+rVV10": {"zero-point_energies_to_add_eV": {"before the top": 0.04, "top": 0.13, "products": 0.07}, "top's_imaginary_wavenumber_with_the_rest_of_the_film_held_per_cm": 42, "each_step's_start,_saddle_and_end_over_the_path's_start,_at_the_search's_settings,_eV": [[0.0, 1.91, 1.88], [1.88, 2.08, 1.25]], "bare_film": {"M's_neighbours_Å": "C 1.89, C 1.92, C 1.94, Si 2.47", "X's_neighbours_Å": "H 1.09, H 1.09, H 1.10, Si 1.89", "angles_at_X_from_M_degrees": [107, 107, 119], "distances_Å": {"M–X": 1.89}, "Bader_charges": {"M": 2.02, "X": -0.74}, "gap_at_Γ_eV": {"r²SCAN+rVV10": 3.24, "PBE0-D3(BJ)": 4.67}}, "before the top": {"distances_Å": {"M–X": 1.89, "M–Y": 6.93, "Y–H": 1.3, "X–H": 5.75}, "Bader_charges": {"M": 2.01, "X": -0.69, "Y": -0.35, "H": 0.32}, "Y's_neighbours_Å": "H 1.30", "gap_at_Γ_eV": {"r²SCAN+rVV10": 3.24, "PBE0-D3(BJ)": 4.67}}, "top": {"distances_Å": {"M–X": 2.4, "M–Y": 3.09, "Y–H": 2.29, "X–H": 1.12}, "Bader_charges": {"M": 1.75, "X": -0.13, "Y": -0.74, "H": -0.08}, "gap_at_Γ_eV": {"r²SCAN+rVV10": 2.55, "PBE0-D3(BJ)": 3.96}}, "products": {"distances_Å": {"M–Y": 2.11}, "Bader_charges": {"M": 1.94, "Y": -0.78}, "Y's_neighbours_Å": "Si 2.11", "gap_at_Γ_eV": {"r²SCAN+rVV10": 3.1, "PBE0-D3(BJ)": 4.53}}, "atoms_about_M_at_the_top_Å": "Si(M) 0.00 0.00 0.00; H(H) -1.27 0.60 -1.22; C -0.76 -0.42 1.65; C 1.21 1.42 -0.06; H 0.19 0.07 -2.33; C(X) -0.72 0.65 -2.20; Si 0.19 -2.21 -0.94; H 0.76 2.25 0.49; Si 0.43 -1.99 2.03; H -0.53 1.71 -2.30; Si 2.86 0.65 0.44; Cl(Y) -1.97 2.38 0.04; H -1.48 0.27 -2.88; H -2.88 -0.81 -1.66; H -3.69 0.33 0.08; H 1.86 1.78 -2.84; H -0.34 4.25 0.50; H -0.40 -0.61 -4.30; H -1.58 1.90 -3.68; H 0.26 1.68 -4.46; H -3.23 3.09 -2.21; H -4.90 2.16 -0.21; H -4.24 2.84 1.72", "rates": {"25 °C": {"log10_prefactor_per_s": 10.0, "log10_rate_once_there_per_s": -24.7, "log10_rate_at_1_bar_per_s": -24.7, "its_range_over_the_methods": [-28.1, -23.4], "free_energy_of_reaction_eV": -1.22}, "400 °C": {"log10_prefactor_per_s": 10.8, "log10_rate_once_there_per_s": -4.6, "log10_rate_at_1_bar_per_s": -7.1, "its_range_over_the_methods": [-9.5, -6.6], "free_energy_of_reaction_eV": -1.2}, "900 °C": {"log10_prefactor_per_s": 11.0, "log10_rate_once_there_per_s": 2.2, "log10_rate_at_1_bar_per_s": -1.8, "its_range_over_the_methods": [-3.1, -1.4], "free_energy_of_reaction_eV": -1.15}}}}], "run_times": ["r²SCAN+rVV10 relaxation of the film alone, in VASP, 5 runs (144 atoms): 176 to 213 s each on 16 vCPUs (AMD EPYC, Intel Xeon).", "a search for the reaction's paths with the learned potential PET-MAD and D3(BJ), 5 runs (146 atoms): 859 to 3,047 s each on 8 vCPUs (AMD EPYC, Intel Xeon).", "r²SCAN+rVV10 search for the saddle and its two sides, in VASP, with the learned potential PET-MAD choosing the steps, 6 runs (146 atoms): 1,914 to 9,280 s each on 16 vCPUs (AMD EPYC).", "r²SCAN+rVV10 relaxation of the products, in VASP, with the learned potential PET-MAD choosing the steps, 11 runs (141 atoms): 130 to 417 s each on 16 vCPUs (AMD EPYC, Intel Xeon).", "single points in r²SCAN+rVV10, then rev-vdW-DF2, then r²SCAN, then PBE0-D3(BJ), in VASP, 20 runs (2 to 146 atoms): 166 to 1,568 s each on 16 vCPUs (AMD EPYC, Intel Xeon).", "r²SCAN+rVV10 vibrations of the reacting atoms, by finite differences, in VASP, 20 runs (141 to 146 atoms): 489 to 2,442 s each on 16 vCPUs (AMD EPYC, Intel Xeon).", "r²SCAN+rVV10 single points with no spin, opposed spins and as a triplet, in VASP, 10 runs (141 to 146 atoms): 449 to 1,015 s each on 16 vCPUs (AMD EPYC, Intel Xeon).", "r²SCAN+rVV10 relaxation of the film once the gas is taken out, in VASP, with the learned potential PET-MAD choosing the steps, 5 runs (144 atoms): 138 to 383 s each on 16 vCPUs (AMD EPYC, Intel Xeon).", "r²SCAN+rVV10 relaxation and vibrations of the free gas, in VASP, 2 runs (2 to 5 atoms): 303 to 632 s each on 16 vCPUs (Intel Xeon)."]}